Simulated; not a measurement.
{"formula": "LaPt4Ga6", "space_group": "P-6m2", "property": "relaxed structure and formation energy", "method": {"name": "r²SCAN", "program": "our DFT code", "known_error": "On alloys and other crystals with few anions or none in our tests, it missed measured formation enthalpies by 0.05 eV per atom and volumes by 1.5% on average. Its competing phases and elements may have used any of our builds. Put on one zero, their energies agreed within 0.13 meV per atom in nine of ten, but about one magnetic run in fifty ended in another state."}, "notes": ["A learned potential took the relaxation's first steps, and DFT finished it. No distortion of lower symmetry was looked for, except any that an order of spins or orbitals brings, so the crystal may be unstable against one.", "The values with spin–orbit coupling rest on a further run, with no atom moved. All the others leave it out. In our tests on six compounds, our DFT code and VASP differed by 0.01 eV per atom on average in the coupling's effect on the formation energy.", "The hull is built from a list of measured and predicted phases of these elements, in the same method. Most of those were relaxed by a learned potential and then loosely by DFT, which in a few left the potential's cell as it was.", "In our tests the cohesive energies of 22 transition metals missed by 0.4 eV per atom on average, and a compound carries its elements' errors in proportion.", "The states at the Fermi level are averaged over about 0.1 eV.", "A label such as Pt1 counts that element's sites, in the structure's order.", "The formation energy is relative to double hcp La, fcc Pt and α-Ga.", "Our list of phases has no other structure of this formula, so none was compared."], "values": {"formation_energy_eV_per_atom": -0.839, "energy_above_hull_meV_per_atom": 8, "cohesive_energy_eV_per_atom": 4.81, "band_gap_eV": 0.0, "states_at_fermi_level_per_eV_per_atom": 0.37, "unenhanced_sommerfeld_coefficient_mJ_per_K2_per_mol_of_atoms": 0.88, "density_g_per_cm3": 11.68, "volume_Å3_per_atom": 17.29, "magnetic_order": "none", "formation_energy_with_spin_orbit_eV_per_atom": -0.824, "band_gap_with_spin_orbit_eV": 0.0, "states_at_fermi_level_with_spin_orbit_per_eV_per_atom": 0.39, "dimensions_of_bonding": 3, "is_polar": false, "nearest_neighbours_Å": {"Pt–Ga": 2.55, "La–Ga": 3.24}, "neighbours": {"La": "12 Ga (6 at 3.24 and 6 at 3.71 Å) and 6 Pt at 3.28 Å", "Pt1": "9 Ga (3 at 2.55 and 6 at 2.66 Å) [tricapped trigonal prism]", "Pt2": "6 Ga (2 at 2.56 and 4 at 2.63 Å), 2 Pt at 2.89 Å and 2 La at 3.28 Å", "Ga1": "5 Pt (1 at 2.55 and 4 at 2.63 Å), 6 Ga (2 at 2.95 and 4 at 3.03 Å) and 2 La at 3.71 Å", "Ga2": "4 Pt (2 at 2.56 and 2 at 2.66 Å), 6 Ga (2 at 2.98 and 4 at 3.03 Å) and 2 La at 3.24 Å"}, "lowest_mixture_of_other_formulas": [{"formula": "LaPt3Ga5", "space_group": "Pnma", "share_of_atoms": 0.818, "formation_energy_eV_per_atom": -0.878, "structure_is_by_analogy": true}, {"formula": "PtGa", "space_group": "P6_3/mmc", "share_of_atoms": 0.182, "formation_energy_eV_per_atom": -0.708, "structure_is_from": "Alexandria"}], "energy_above_that_mixture_meV_per_atom": 8}, "structure": {"cell": {"a": 7.369, "c": 4.045}, "sites": [["La", "1a", 0, 0, 0], ["Pt", "1c", "1/3", "2/3", 0], ["Pt", "3k", 0.7975, 0.2025, 0.5], ["Ga", "3j", 0.5331, 0.4669, 0], ["Ga", "3k", 0.1985, 0.8015, 0.5]], "relaxed_in": "r²SCAN", "before_relaxation": {"source": "a calculated one from the Alexandria database", "space_group": "P-6m2", "cell": {"a": 7.409, "c": 4.106}, "sites": [["La", "1a", 0, 0, 0], ["Pt", "1c", "1/3", "2/3", 0], ["Pt", "3k", 0.7978, 0.2022, 0.5], ["Ga", "3j", 0.5339, 0.4661, 0], ["Ga", "3k", 0.198, 0.802, 0.5]]}}, "notes_on_the_results": {"notes": ["The relaxed crystal is itself among the listed phases, one from Alexandria.", "No lower state came from starting with parallel spins."]}, "run_times": {"relaxation_and_ground_state": ["The learned potential PET-MAD, first guess at the structure, which DFT may not use (11 atoms): 15 s on 4 vCPUs (AMD EPYC).", "Our DFT code, r²SCAN single point, 5 runs (11 atoms): from 13 s (225 k-points, light settings) to 29 s (588 k-points) on 4 vCPUs (Intel Xeon), summing to 1.8 min.", "Our DFT code, r²SCAN relaxation (11 atoms, 250 k-points, 4 steps): 10 s on 16 vCPUs (AMD EPYC).", "Our DFT code, r²SCAN single point with band energies (11 atoms, 270 k-points, bands at 120 k-points): 17 s on 16 vCPUs (Intel Xeon).", "Our DFT code, r²SCAN single point with density of states (11 atoms, 112 k-points, 896-point k-mesh for the density of states): 27 s on 4 vCPUs (Intel Xeon).", "Our DFT code, r²SCAN+SOC single point with density of states (11 atoms, 112 k-points, 896-point k-mesh for the density of states): 14 s on 16 vCPUs (AMD EPYC).", "Together these used 21 vCPU-minutes."]}}